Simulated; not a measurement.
{"material": "amorphous Ti₆₃Hf₃₇ oxide", "family": "amorphous high-κ oxides", "design": {"base": "Hf", "second": "Ti", "second_percent": 63, "third": null, "third_percent": 0, "fourth": null, "fourth_percent": 0, "nitrogen": 0}, "nominal_atomic_percent": {"Hf": 12.33, "O": 66.67, "Ti": 21.0}, "method": "One cell of this glass, which learned potentials quenched from the melt and DFT then relaxed. One cell's values scatter about the glass's. Springs kept the hot anions from pairing. So fast a quench leaves more disorder than a real glass has, and the composition may really crystallise or unmix. VASP then calculated the cells in r²SCAN+rVV10 at one k-point, without spin. A cell counts as relaxed if no force is over 0.15 eV/Å. A learned potential proposes how the ions follow a strain or a field, and directions in which it slides are pinned. That can leave one cell's modulus a fifth too high. The moduli are Voigt's averages, an upper bound. Neighbours are counted within 1.32 times the cation's usual distance to its three nearest anions, and their means are over the cations. The mean bond length averages each kind of bond's median. The formation energy is from the elements' crystals and molecules, whose runs had their own cutoff and k-meshes, with no correction. The electrons' responses are plain r²SCAN's. The spectrum is of independent electrons on a finer mesh, with the empty bands raised by HSE06's shift. Tauc's line is fitted where α is 30,000 to 200,000 per cm, and no gap is given where it ends well below the cells' lowest transitions. The index is at 633 nm, from ε∞ in a finite field, with that spectrum's dispersion.", "check_against_measurements": {"summary": "Against measurements on dense films and bulk glasses of oxides and oxynitrides, this method's mean error, and its root-mean-square error in a change, were: density 1% low and 5% (45 cases); Young's modulus 18% low and 21% (29 cases); index 1% high and 3% (34 cases); dielectric constant κ 3% low and 37% (76 cases); Tauc gap 13% low and 23% (31 cases, and 1 with no value). Over amorphous materials of all sorts, they were 1% high and 2% for 50 bond lengths, and 1% high and 13% for 53 coordination numbers. No formation energy or thermal conductivity was compared.", "properties": {"density": {"bar": "met", "least_change_taken_as_resolved": "12%"}, "Young's modulus": {"bar": "missed, with an error in a change of 21% (23% among films), against a bar of 11% and 64% for predicting no change", "least_change_taken_as_resolved": "26%"}, "refractive index": {"bar": "missed, with an error in a change of 4.1% among films, against a bar of 3.5% and 19% for predicting no change", "least_change_taken_as_resolved": "7%"}, "dielectric constant κ": {"bar": "missed, with an error in a change of 37% (45% among films), against a bar of 15% and 90% for predicting no change", "least_change_taken_as_resolved": "57%"}, "Tauc gap": {"bar": "missed, with an error in a change of 23%, against a bar of 9% and 39% for predicting no change", "least_change_taken_as_resolved": "26%"}, "mean bond length": {"bar": "missed, with an error in a change of 2.7% among films, against a bar of 2% and 22% for predicting no change", "least_change_taken_as_resolved": "4%"}, "mean coordination number": {"bar": "missed, with an error in a change of 13% (15% among films), against a bar of 10% and 69% for predicting no change", "least_change_taken_as_resolved": "17%"}}}, "atoms_in_the_cell": {"Hf": 12, "O": 66, "Ti": 21}, "density_g_per_cm3": 6.05, "youngs_modulus_gpa": 126.234, "mean_coordination": 5.818, "mean_bond_length_angstrom": 2.009, "formation_energy_ev_per_atom": -3.451, "static_dielectric_constant": 23.799, "refractive_index": 2.286, "tauc_gap_ev": 4.126, "bulk_modulus_gpa": 119.282, "shear_modulus_gpa": 47.685, "electronic_dielectric_constant": 4.966, "hse06_gap_between_levels_at_gamma_ev": 4.233, "failures": [], "structure_from_the_learned_potential": {"cubic_cell_side_angstrom": 10.538, "positions_angstrom": {"Hf": [[5.536, 2.144, 7.425], [2.804, 2.432, 5.828], [2.424, 0.372, 3.252], [8.221, 2.889, 4.69], [6.229, 4.616, 2.36], [5.716, 9.056, 9.074], [4.636, 5.418, 8.692], [0.113, 7.434, 10.039], [9.011, 4.365, 10.394], [0.994, 9.732, 6.548], [7.559, 10.184, 1.33], [5.832, 2.193, 0.025]], "O": [[5.498, 7.356, 4.867], [10.072, 3.443, 1.331], [2.649, 8.521, 6.444], [0.879, 8.203, 8.156], [4.271, 0.475, 2.118], [9.624, 3.172, 6.227], [3.625, 1.393, 7.449], [1.766, 0.731, 5.359], [1.692, 3.035, 7.476], [8.181, 4.459, 8.384], [3.681, 1.56, 10.274], [6.349, 9.155, 2.666], [8.441, 6.494, 6.425], [4.552, 7.567, 8.279], [6.664, 1.353, 1.782], [4.52, 8.476, 0.459], [8.835, 0.612, 7.877], [4.42, 4.797, 3.589], [9.827, 9.28, 9.877], [2.057, 2.131, 1.884], [6.151, 10.479, 7.513], [7.195, 8.587, 0.111], [8.696, 6.491, 9.82], [9.143, 0.883, 0.602], [1.133, 9.044, 4.306], [0.408, 5.395, 6.917], [7.005, 2.107, 8.867], [9.377, 4.412, 3.957], [4.955, 3.438, 8.925], [8.74, 1.078, 4.292], [6.792, 5.339, 4.361], [2.144, 3.462, 9.788], [0.759, 6.041, 4.084], [3.233, 6.195, 5.271], [2.962, 7.066, 2.822], [9.703, 2.706, 9.242], [0.376, 0.741, 2.955], [1.75, 3.837, 4.766], [10.473, 7.013, 1.469], [3.634, 1.928, 4.027], [2.737, 5.842, 8.138], [5.705, 6.431, 1.644], [2.186, 4.729, 1.91], [6.291, 6.291, 9.558], [5.814, 0.531, 4.589], [0.277, 5.343, 9.684], [7.451, 8.352, 8.036], [8.767, 7.246, 3.77], [9.648, 9.61, 5.913], [2.247, 9.786, 1.477], [2.183, 7.485, 10.278], [1.013, 1.134, 10.334], [4.52, 3.621, 6.168], [7.268, 8.966, 5.33], [4.767, 3.256, 1.527], [6.52, 3.009, 3.618], [7.097, 3.775, 0.542], [8.199, 5.602, 1.693], [5.99, 5.659, 7.073], [8.955, 9.494, 2.593], [0.987, 0.507, 8.065], [3.431, 9.687, 9.089], [3.917, 5.482, 0.077], [5.855, 0.128, 10.315], [7.161, 2.589, 6.359], [3.72, 9.379, 4.098]], "Ti": [[2.542, 5.297, 3.572], [2.959, 3.392, 0.924], [2.639, 8.012, 4.609], [9.774, 10.153, 3.969], [7.819, 9.738, 6.948], [3.645, 10.218, 0.521], [0.167, 4.589, 5.361], [2.75, 8.071, 8.448], [4.959, 5.461, 5.274], [7.466, 6.993, 4.992], [10.007, 0.441, 9.433], [8.588, 2.587, 7.819], [5.674, 9.218, 4.249], [9.78, 6.117, 2.849], [7.612, 6.148, 8.013], [7.157, 6.834, 0.541], [2.297, 1.737, 8.878], [0.18, 1.776, 1.363], [5.333, 1.586, 3.237], [1.352, 4.704, 8.35], [3.58, 7.007, 1.009]]}}, "structure_relaxed_by_dft": {"cubic_cell_side_angstrom": 10.488, "positions_angstrom": {"Hf": [[5.528, 2.105, 7.358], [2.783, 2.42, 5.796], [2.403, 0.375, 3.239], [8.222, 2.779, 4.642], [6.201, 4.609, 2.345], [5.687, 9.013, 9.021], [4.618, 5.382, 8.65], [0.124, 7.408, 10.007], [8.98, 4.344, 10.356], [0.975, 9.678, 6.512], [7.51, 10.155, 1.308], [5.808, 2.196, 0.009]], "O": [[5.435, 7.37, 4.875], [10.026, 3.449, 1.361], [2.639, 8.488, 6.412], [0.863, 8.156, 8.118], [4.257, 0.481, 2.11], [9.608, 3.097, 6.175], [3.613, 1.381, 7.407], [1.745, 0.728, 5.335], [1.679, 2.999, 7.446], [8.164, 4.439, 8.337], [3.666, 1.559, 10.238], [6.324, 9.151, 2.669], [8.426, 6.46, 6.389], [4.529, 7.531, 8.22], [6.636, 1.384, 1.779], [4.516, 8.438, 0.447], [8.813, 0.603, 7.844], [4.38, 4.77, 3.568], [9.771, 9.238, 9.869], [2.046, 2.125, 1.89], [6.127, 10.432, 7.469], [7.153, 8.561, 0.088], [8.659, 6.472, 9.775], [9.08, 0.916, 0.599], [1.104, 8.977, 4.287], [0.379, 5.363, 6.905], [6.985, 2.101, 8.81], [9.299, 4.376, 3.942], [4.933, 3.412, 8.867], [8.654, 0.954, 4.2], [6.72, 5.385, 4.317], [2.123, 3.439, 9.743], [0.745, 6.016, 4.086], [3.202, 6.159, 5.25], [2.95, 7.035, 2.808], [9.683, 2.699, 9.202], [0.358, 0.694, 2.93], [1.72, 3.819, 4.74], [10.434, 6.947, 1.477], [3.603, 1.948, 3.998], [2.72, 5.799, 8.097], [5.656, 6.426, 1.636], [2.152, 4.721, 1.893], [6.256, 6.275, 9.508], [5.745, 0.574, 4.617], [0.284, 5.318, 9.664], [7.411, 8.303, 7.982], [8.748, 7.24, 3.783], [9.584, 9.531, 5.883], [2.23, 9.722, 1.479], [2.189, 7.446, 10.23], [1.013, 1.12, 10.307], [4.507, 3.607, 6.129], [7.239, 8.953, 5.289], [4.748, 3.244, 1.531], [6.516, 3.027, 3.609], [7.067, 3.779, 0.53], [8.138, 5.597, 1.705], [5.98, 5.641, 7.029], [8.961, 9.368, 2.453], [0.994, 0.486, 8.04], [3.419, 9.653, 9.04], [3.897, 5.423, 0.079], [5.842, 0.14, 10.264], [7.155, 2.556, 6.306], [3.681, 9.358, 4.079]], "Ti": [[2.518, 5.249, 3.562], [2.947, 3.391, 0.914], [2.632, 7.962, 4.592], [9.716, 9.978, 3.891], [7.806, 9.698, 6.908], [3.631, 10.164, 0.527], [0.144, 4.585, 5.339], [2.737, 8.027, 8.411], [4.944, 5.44, 5.251], [7.426, 7.0, 4.982], [9.962, 0.447, 9.407], [8.565, 2.592, 7.772], [5.627, 9.215, 4.251], [9.718, 6.07, 2.846], [7.6, 6.137, 7.976], [7.121, 6.822, 0.54], [2.292, 1.708, 8.829], [0.182, 1.773, 1.379], [5.299, 1.614, 3.219], [1.336, 4.665, 8.325], [3.59, 6.961, 1.022]]}}, "run_times": ["melt and quench on the learned potential PET-MAD-S 1.6 (with VASP's single points, to correct its pressure), 6 runs (99 to 102 atoms): 4,185 to 6,986 s each on 4 vCPUs (AMD EPYC, Intel Xeon).", "r²SCAN+rVV10 relaxation in VASP, 6 runs (99 to 102 atoms): 314 to 2,477 s each on 16 vCPUs (AMD EPYC, Intel Xeon).", "r²SCAN response to a field in VASP, 4 runs (99 to 102 atoms): 1,323 to 2,208 s each on 16 vCPUs (AMD EPYC).", "r²SCAN+rVV10 force constants in VASP, 4 runs (99 to 102 atoms): 725 to 1,186 s each on 16 vCPUs (AMD EPYC, Intel Xeon).", "r²SCAN+rVV10 elastic constants in VASP, 5 runs (99 to 102 atoms): 1,521 to 6,942 s each on 16 vCPUs (AMD EPYC).", "HSE06 levels in VASP, 4 runs (99 to 102 atoms): 213 to 322 s each on 16 vCPUs (AMD EPYC).", "r²SCAN optical spectrum in VASP, 4 runs (99 to 102 atoms): 622 to 1,019 s each on 16 vCPUs (AMD EPYC).", "r²SCAN+rVV10 elastic constants in VASP, with no result: 3,356 s on 16 vCPUs (Intel Xeon)."]}